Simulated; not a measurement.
{"formula": "Sr4Zn3Si", "space_group": "Pmm2", "property": "Bader charges", "method": {"name": "r²SCAN, with Bader's analysis of the density", "program": "our DFT code", "known_error": "In our tests on over 100 crystals, our DFT code's and VASP's mean charges of an element differed by 0.01 e in the median, and by about 0.3 e at most, in perchlorates, where our DFT code's match a calculation with all the electrons."}, "notes": ["Sites are numbered by element in the order of the structure's list, and are given only where an element's atoms differ by 0.05 e or more.", "A Bader charge is not an oxidation state: in a salt it's usually smaller, and in an alloy it also counts how the atoms share the space.", "Our own script averages the atoms' charges, and gives any maximum of the density on a bond between two like atoms of a non-metal or metalloid to those atoms.", "Electrons between the atoms, as in an electride, count as an atom's unless the density has a maximum there."], "structure": {"cell": {"a": 4.406, "b": 4.677, "c": 11.894}, "sites": [["Sr", "1a", 0, 0, 0], ["Sr", "1b", 0, 0.5, 0.4958], ["Sr", "1c", 0.5, 0, 0.2712], ["Sr", "1d", 0.5, 0.5, 0.7915], ["Zn", "1a", 0, 0, 0.6975], ["Zn", "1b", 0, 0.5, 0.1884], ["Zn", "1c", 0.5, 0, 0.5913], ["Si", "1d", 0.5, 0.5, 0.0732]], "relaxed_in": "r²SCAN", "starting_structure": "a calculated one from the Alexandria database"}, "values": {"mean_charges_e": {"Sr": 1.26, "Zn": -1.12, "Si": -1.69}, "charges_of_unlike_sites_e": {"Zn1": -1.18, "Zn2": -1.02, "Zn3": -1.17}, "mean_basin_volumes_Å3": {"Sr": 24.0, "Zn": 36.5, "Si": 39.5}}, "ground_state": {"method": "r²SCAN", "program": "our DFT code", "energy_above_hull_meV_per_atom": 35, "magnetic_order": "none"}, "run_times": {"this_property": ["Our DFT code, r²SCAN single point with Bader charges (8 atoms, 336 k-points): 50 s on 4 vCPUs (AMD EPYC)."]}}